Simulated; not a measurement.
{"formula": "AgC3O4N", "space_group": "Pbca", "property": "effective masses", "method": {"name": "r²SCAN without spin–orbit coupling or phonons, as the bare bands' conductivity masses, averaged over each edge's carriers at 300 K", "program": "The DFT code and BoltzTraP2 26.3.1"}, "notes": ["A carrier's mass is the harmonic mean over directions.", "The distance to the next band is the least at one k-point, among the states within 0.1 eV of the edge.", "The remaining notes are on the crystal's structure and ground state.", "r²SCAN puts Cu's and Ag's filled d levels too high, so such a compound's gap is typically 0.8 to 1.5 eV too narrow, and can close."], "caution": "Some of these results are doubtful; see the notes after them.", "values": {"electron_mass_mₑ": 7.3, "electron_masses_by_direction_mₑ": {"along a": 6.3, "along c": 6.8, "along b": 9.8}, "electron_density_of_states_mass_mₑ": 9.7, "effective_density_of_conduction_states_at_300_K_per_cm3": 7.5e+20, "conduction_bottom_at": "Γ", "distance_to_the_next_conduction_band_eV": 0.0, "hole_mass_mₑ": 2.0, "hole_masses_by_direction_mₑ": {"along c": 1.5, "along b": 1.7, "along a": 5.2}, "hole_density_of_states_mass_mₑ": 2.2, "effective_density_of_valence_states_at_300_K_per_cm3": 7.9e+19, "valence_top_at": "Γ", "distance_to_the_next_valence_band_eV": 0.0}, "structure": {"cell": {"a": 7.051, "b": 15.008, "c": 7.672}, "sites": [["Ag", "8c", 0.0802, 0.2083, 0.1002], ["C", "8c", 0.0145, 0.5956, 0.0377], ["C", "8c", 0.0707, 0.0296, 0.3304], ["C", "8c", 0.0768, 0.5628, 0.8742], ["O", "8c", 0.0155, 0.6748, 0.0843], ["O", "8c", 0.1312, 0.6089, 0.5929], ["O", "8c", 0.1366, 0.0616, 0.1959], ["O", "8c", 0.2319, 0.6928, 0.8045], ["N", "8c", 0.1504, 0.6234, 0.7502]], "relaxed_in": "r²SCAN", "starting_structure": "a measured one from the Crystallography Open Database"}, "ground_state": {"method": "r²SCAN", "program": "dft", "energy_above_hull_meV_per_atom": 613, "magnetic_order": "none"}, "notes_on_the_results": {"notes": ["The gap of these bands, 1.32 eV, is well under HSE06's with spin–orbit coupling, 2.44, so their edges may be other states than the real ones, or have other shapes."], "on_the_method": {"known_error": "We have no test on bands as narrow as its electrons', whose masses depend strongly on the functional, and whose real carriers often hop as small polarons."}}, "run_times": {"this_property": ["r²SCAN single point with band energies, 7 runs (72 atoms, 18 k-points): from 15 s (bands at 2 k-points) to 3.9 min (bands at 320 k-points) on 16 vCPUs (AMD EPYC), summing to 12 min.", "BoltzTraP2, band interpolation and Boltzmann transport (72 atoms, 16 bands, 378 irreducible k-points): 8 s on 4 vCPUs (AMD EPYC).", "Together these used 3.3 vCPU-hours."]}}